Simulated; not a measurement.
{"formula": "Y2Pd9Pt", "space_group": "P4/mmm", "property": "plasma frequency and Fermi velocity", "method": {"name": "r²SCAN", "program": "The DFT code and BoltzTraP2 26.3.1", "known_error": "In our tests on 28 metals, its plasma frequencies missed the measured ones by 13% in the median and were mostly too high, most of all in the magnets Fe and FeSn, at 1.7 and 2.6 times the measured."}, "notes": ["BoltzTraP2 interpolated the bands from 1683 irreducible k-points. The sums over the Fermi surface are at 300 K, without spin–orbit coupling. The plasma frequency is Drude's, unscreened. All electrons are taken to have one mean free path λ, which isn't calculated. Correlations that make electrons heavier are left out."], "structure": {"cell": {"a": 4.031, "c": 12.137}, "sites": [["Y", "2g", 0, 0, 0.3283], ["Pd", "1c", 0.5, 0.5, 0], ["Pd", "2e", 0, 0.5, 0.5], ["Pd", "2h", 0.5, 0.5, 0.329], ["Pd", "4i", 0, 0.5, 0.1583], ["Pt", "1a", 0, 0, 0]], "relaxed_in": "r²SCAN", "starting_structure": "a calculated one from the Alexandria database"}, "values": {"plasma_frequency_eV": 3.5, "rms_fermi_velocity_1e5_m_per_s": 3.34, "resistivity_times_mean_free_path_1e-16_ohm_m2": 17.5, "lowest_plasma_frequency_eV": 2.19, "highest_plasma_frequency_eV": 4.0, "resistivity_times_mean_free_path_along_best_axis_1e-16_ohm_m2": 14.2, "resistivity_times_mean_free_path_along_worst_axis_1e-16_ohm_m2": 32.3}, "ground_state": {"method": "r²SCAN", "program": "dft", "energy_above_hull_meV_per_atom": 38, "magnetic_order": "none"}, "notes_on_the_results": {"notes": ["The plasma frequency is 4.00 eV in the ab plane and 2.19 along c, with a root mean square of 3.50. On their own k-mesh, these sums have 0.69 states per eV and atom at the Fermi level.", "The resistivity times λ is 14.2 × 10⁻¹⁶ Ω m² in the ab plane and 32.3 along c, with a harmonic mean of 17.5."]}, "run_times": {"this_property": ["r²SCAN single point with band energies (12 atoms, 256 k-points, bands at 50 k-points): 15 s on 4 vCPUs (AMD EPYC).", "r²SCAN single point with band energies, 10 runs (12 atoms, 256 k-points): from 12 s (bands at 115 k-points) to 30 s (bands at 320 k-points) on 16 vCPUs (AMD EPYC), summing to 3.8 min.", "BoltzTraP2, band interpolation and Boltzmann transport, 5 runs (12 atoms, 11 bands): from 5 s (50 irreducible k-points) to 25 s (1,683 irreducible k-points) on 4 vCPUs (AMD EPYC), summing to 52 s.", "Together these used 65 vCPU-minutes."]}}